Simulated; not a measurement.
{"step": "CCC* → C2* + C*", "face": "Ru(0001)", "about": "Part of a survey of atoms and small clusters of C, B, Si and P, some with N or O, which a precursor or co-reactant might leave in the thermal atomic layer deposition of Ru on itself. The slab was cut from the crystal at rev-vdW-DF2's lattice (a = 2.711, c = 4.276 Å), and is 6.4 Å thick, with its lowest 50% of atoms held. In rev-vdW-DF2's tests of this slab with Cl, CO and an adatom, a finer k-mesh than the energies' moved an energy of adsorption by up to 0.01 eV (0.5%), a wider cell (where the site was the same) by 0.01 eV (0.6%), and more held layers by 0.07 eV (3.3%), where the percentages are of those energies' mean size.", "method": "Plane-wave PAW DFT in our DFT code. rev-vdW-DF2 made the structures and vibrations, from starts that learned potentials proposed, and r²SCAN+rVV10, optB88-vdW and RPBE are single points on those structures. optB88-vdW is close kin to rev-vdW-DF2, so their agreement shows little, and RPBE has no dispersion, so it binds large fragments too weakly. A star marks what is adsorbed. Each fragment is alone in its cell on a clean face, where a film that grows is crowded and rough. Energies are electronic, with no zero-point energy unless they say so. The slab is Ru64, with its lowest 32 atoms held, in a cell of 1.02 nm² by 22.5 Å, with a dipole correction. Its k-mesh is 2×2 shifted for structures and 3×3 shifted for energies, which are extrapolated from a Gaussian smearing of 0.2 eV. Each energy had a search for lower electronic states. rev-vdW-DF2's also tested for a magnet, and the other methods have spin only where it found one. Wavenumbers are with the slab held still, so by the reduced mass the stretch of a bond to one of its atoms is too low, by up to about half where that atom is much the lighter. Reactants and products are each at their lowest found, and apart, from runs that aren't among those timed here. Atoms count as bonded within 1.22 times the sum of their covalent radii plus 0.1 Å, and hollows of different stacking aren't told apart.", "search": "The learned potential PET-MAD began 18 scans and 40 guesses with the bonds half made, and refined the lowest, which it also tried at 24 other places. Another learned potential climbed from 32 copies of the lowest tops. DFT tried 2 of the lowest paths, and a lower one may exist. Moves between sites and conformers are taken to be faster than the step. One calculator jumped between all these structures, which is the likely cause of any warning on its trajectory's energy.", "known_errors": ["Against 15 barriers of small molecules on Ru, Rh, Ir and NiAl, derived from measurements (three are those of functionals that match molecular beams, one of them RPBE), the mean absolute error was 0.41 eV (46% of the mean size) in rev-vdW-DF2, 0.50 (55%) in r²SCAN+rVV10, 0.35 (39%) in optB88-vdW and 0.16 (18%) in RPBE. On average rev-vdW-DF2 put the 7 from the gas 0.56 eV (77%) too low, the 5 splittings on the surface 0.29 eV (31%) too low and the 3 recombinations 0.28 eV (22%) too high. In rev-vdW-DF2, 29 differences between them of over 0.2 eV (0.87 on average) were 58% off, and 86% had the right sign. So rev-vdW-DF2 missed our pass mark (0.2 eV and 25%, with differences under 50% off and 85% right in sign). RPBE met it. Trends between faces are barely tested. No measured case had a halogen, a precursor or a large ligand, or was on Mo or a silicide.", "No measured case had B, Si, P, a bare cluster or a C–C scission, and the error in an energy of formation grows with each atom.", "A random 162 steps were searched again on PET-MAD alone, about three times as hard and from another seed. In rev-vdW-DF2 its top was over 0.1 eV lower (about 14% of a typical barrier) in 24, and that much higher in 11. Only 10 of the lower ones were converged saddles that lead to the products, and those were at most 0.5 eV lower.", "As a test of the program alone, VASP made r²SCAN+rVV10 single points on the same structures for 1099 steps of smaller fragments without spin. Its barriers differed from our DFT code's by a mean 0.004 eV (0.6% of their mean size), and by at most 0.03."], "outcome": "On the lowest proposed path DFT couldn't converge this step's saddle, so the barrier is only an estimate, which may be too high or too low. The top is no stationary point: DFT relaxed it with its reacting coordinates held where PET-MAD's path was highest, and with springs on any other bond within the adsorbate that was about to part. ", "reaction_energy_eV": {"rev-vdW-DF2": -0.27, "r²SCAN+rVV10": -0.4, "optB88-vdW": -0.25, "RPBE": -0.23, "range": "0.17 eV, 59% of their mean size (0.15 eV without RPBE)", "signs": "agree"}, "in_rev-vdW-DF2": {"apart": {"CCC*": "C to 3 Ru (×2); C to 1 Ru", "C*": "C to 3 Ru", "C2*": "C to 3 Ru (×2)"}, "at_the_top": {"bonds_to_the_slab_Å": {"C1–Ru(s)": [1.81, 1.9, 2.31], "C2–Ru(s)": [2.03, 2.1, 2.27], "C3–Ru(s)": [2.02, 2.11, 2.16]}, "own_bonds_Å": {"C2–C3": 1.37}, "bader_charges_e": {"C1": -0.51, "C2": -0.39, "C3": -0.46}, "work_function_eV": {"clean": 5.3, "with_it": 5.49}, "d_band_centre_of_the_bonded_atoms_when_clean_eV": -1.46, "largest_move_of_a_slab_atom_Å": 0.32, "wavenumbers_cm-1": "251i 288 345 373 439 473 520 701 1270"}}, "run_times": ["a search for a fragment's poses with the learned potential PET-MAD (67 atoms): 247 s on 16 vCPUs (AMD EPYC).", "a search for a step's saddles with the learned potential PET-MAD (67 atoms): 471 s on 16 vCPUs (AMD EPYC).", "rev-vdW-DF2 search for a saddle and its ends in our DFT code, with the learned potential PET-MAD choosing the steps, 2 runs (67 atoms): 325 to 6,612 s each on 16 vCPUs (AMD EPYC, Intel Xeon).", "rev-vdW-DF2 relaxation of a slab in our DFT code (64 atoms): 29 s on 16 vCPUs (AMD EPYC).", "rev-vdW-DF2 single point on a slab in our DFT code, with a search for lower electronic states, 3 runs (64 to 67 atoms): 16 to 310 s each on 16 vCPUs (AMD EPYC).", "r²SCAN+rVV10 single point on a slab in our DFT code, with a search for lower electronic states, 2 runs (64 to 67 atoms): 130 to 145 s each on 16 vCPUs (AMD EPYC).", "optB88-vdW single point on a slab in our DFT code, with a search for lower electronic states, 2 runs (64 to 67 atoms): 32 to 111 s each on 16 vCPUs (AMD EPYC, Intel Xeon).", "RPBE single point on a slab in our DFT code, with a search for lower electronic states, 2 runs (64 to 67 atoms): 24 to 150 s each on 16 vCPUs (AMD EPYC, Intel Xeon).", "searches for saddles and their ends with a learned potential, and not DFT (67 atoms): 19 s on one shared H100.", "rev-vdW-DF2 force constants of an adsorbate by finite differences in our DFT code (67 atoms): 975 s on 16 vCPUs (Intel Xeon)."]}